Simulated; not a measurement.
{"formula": "Na3CaB5O10", "space_group": "P-1", "property": "spin–orbit splittings at the band edges", "method": {"name": "r²SCAN with spin–orbit coupling", "program": "dft", "known_error": "In our tests on 11 semiconductors with no atom heavier than tellurium, r²SCAN's split-off energies were typically 5% under the measured ones (in Carrier and Wei, arXiv:cond-mat/0403409), while its gaps are usually too narrow, and its spin splittings have had only one test against measurement (Sakano et al., arXiv:1205.3005)."}, "notes": ["The bands, and so the gap, were made self-consistent with spin–orbit coupling, with no atom moved.", "The crystal has an inversion, which with time reversal keeps every level twofold, so no band's spins are split.", "Coordinates of k are in the reciprocal axes of the conventional cell.", "The remaining notes are on the crystal's structure and ground state.", "The gap in r²SCAN is typically 20 to 30% too narrow, by our tests."], "structure": {"cell": {"a": 7.297, "b": 7.541, "c": 9.712, "alpha": 69.72, "beta": 80.8, "gamma": 61.25}, "sites": [["Na", "2i", 0.0283, 0.2349, 0.2498], ["Na", "2i", 0.2887, 0.7216, 0.4496], ["Na", "2i", 0.4518, 0.7069, 0.8261], ["Ca", "2i", 0.0384, 0.749, 0.1165], ["B", "2i", 0.2165, 0.0579, 0.6003], ["B", "2i", 0.2648, 0.3677, 0.4395], ["B", "2i", 0.3161, 0.3887, 0.913], ["B", "2i", 0.3465, 0.8947, 0.1288], ["B", "2i", 0.3473, 0.2354, 0.7102], ["O", "2i", 0.1419, 0.0069, 0.0994], ["O", "2i", 0.2013, 0.2108, 0.4616], ["O", "2i", 0.1995, 0.8853, 0.6189], ["O", "2i", 0.2176, 0.5439, 0.9721], ["O", "2i", 0.2255, 0.3697, 0.8068], ["O", "2i", 0.2511, 0.0997, 0.7217], ["O", "2i", 0.259, 0.505, 0.3075], ["O", "2i", 0.3388, 0.3742, 0.5602], ["O", "2i", 0.4322, 0.8969, 0.244], ["O", "2i", 0.4756, 0.7599, 0.0467]], "relaxed_in": "r²SCAN", "starting_structure": "a calculated one from the Materials Project"}, "values": {"r²SCAN_gap_without_the_coupling_eV": 5.08, "r²SCAN_gap_with_the_coupling_eV": 5.08, "valence_top_at": "zone-boundary point k = (0.5, 0, −0.5)", "conduction_bottom_at": "Γ", "valence_spin_splitting_meV": 0, "valence_spin_splitting_coefficient_α_eV_Å": 0, "conduction_spin_splitting_meV": 0, "conduction_spin_splitting_coefficient_α_eV_Å": 0}, "ground_state": {"method": "r²SCAN", "program": "dft", "energy_above_hull_meV_per_atom": 3, "magnetic_order": "none"}, "notes_on_the_results": {"notes": ["Without the coupling, neither edge is a threefold level that lies clear of the other bands, so no split-off energy is given."]}, "run_times": {"this_property": ["r²SCAN+SOC single point with band energies (38 atoms, 24 k-points, with a search for the band edges over many further k-points): 34 s on 16 vCPUs (AMD EPYC)."]}}